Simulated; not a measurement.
{"material": "amorphous SiO₂/largely crystalline HfO₂ with an oxide layer of 50% Dy and 50% V", "family": "dipole layers between amorphous silica and largely crystalline hafnia", "design": {"dopant": "Dy", "codopant": "V", "share": 50}, "added_cations_1e14_per_cm2": {"Dy": 3.63, "V": 3.63}, "method": "Learned potentials made this structure. NEP89 quenched the two films, and PET-MAD relaxed them, and then, with every mass set to 25 u, melted the middle of the stack at 5000 K, held it at 3200 K for 4.5 ps, cooled it to 1400 K in 9 ps and then to 100 K, and relaxed it. r²SCAN in our DFT code at 500 eV (PAW, Γ point, dipole correction) then relaxed it for up to 12 steps, towards 0.12 eV/Å. Atoms tagged 0 stayed where the potentials put them, and those tagged 2 moved as one body. The undoped stacks' and crystalline oxides' values were calculated beforehand in our DFT code, with the same PAW files. A threshold shift is the vacuum step of a blank, which is the same stack with a layer of HfO₂, less this stack's. The learned potential is poor for open 4f shells, so it melted Y in place of Dy, and only the DFT relaxation tells the two apart. There Dy is trivalent, with its 4f electrons held in the core, so their levels are left out of the gap.", "check_against_measurements": "This method missed its check: for six elements, differences between mean shifts were 0.32 V off, where 0.25 was allowed and predicting no change gives 0.44. That supports a large change's direction, and not its size. The other quantities are unchecked. Measured with Dy alone, in other stacks: about −0.25 V from a 1 nm cap, of which an unknown share reached the interface (Van Elshocht et al., Journal of Vacuum Science and Technology B 27, 209, 2009). No measured shift was compared for V.", "limits": "There is no silicon channel, gate metal or fixed charge, and the layer was put at the interface by hand. The potentials have no explicit long-range electrostatics. PET-MAD's energies favour large dipoles more than r²SCAN's do, so it probably exaggerates differences between layers. The slab's free faces can set its gap. The melt's height is fixed by an assumed volume for each oxide, which the added thickness mostly repeats.", "note": "This is one small glass. Its step scatters from glass to glass by 0.6 to 1.2 V, depending on the layer, so only the mean of many is a prediction. A state's shares are as our DFT code divides it among the atoms, and another division would give other shares.", "caution": "Some of these results are doubtful; see the notes after them.", "zero_of_the_shifts": "The blank only adds HfO₂ to HfO₂, which should shift nothing, yet its vacuum step lies 0.26 ± 0.05 V from that of the stack with no layer, for an unknown cause. So the zero of these shifts is unsure by about that much, and those from the blank were mostly more negative than the measured ones.", "threshold_shift_of_all_cells_V": {"mean": -0.297, "standard_error": 0.083, "cells": 126, "mean_from_the_stack_with_no_layer": -0.037}, "r2SCAN": {"vacuum_step_hafnia_less_silica_eV": -1.936, "slab_gap_eV": 2.966, "highest_filled_state_shares": {"O": 0.96, "Si": 0.0, "Hf": 0.04, "Dy": 0.0, "V": 0.0}, "lowest_empty_state_shares": {"O": 0.27, "Si": 0.01, "Hf": 0.03, "Dy": 0.0, "V": 0.69}, "threshold_shift_V": 0.986, "largest_force_left_eV_per_angstrom": 0.054, "dopants": {"Dy": {"effective_coordination_number": 4.89, "oxygen_bond_angstrom": 2.241, "share_of_its_oxygens_on_Si": 0.21, "share_of_its_oxygens_on_Hf": 0.63}, "V": {"effective_coordination_number": 3.86, "oxygen_bond_angstrom": 1.714, "share_of_its_oxygens_on_Si": 0.19, "share_of_its_oxygens_on_Hf": 0.5}}, "Si_O_Si_bridges": 46, "oxygens_on_one_Si": 5, "O_O_bonds": 0}, "structure_from_the_learned_potentials": {"cell_angstrom": [10.5, 10.5, 30.0], "elements": "O O O O Si O O Si O O O Si O O Si O O Si O O O O O O O O O O Si O Si O Si O O Si O Si O O O O Si O Si O O Si O O Si Si Si O O Si O O O O O Si Si O Si Si O Si Si Si O O O O O O O O O O Hf Hf Hf Hf Hf O Hf O O Hf Hf O O O O O O O O Hf O O O Hf Hf O Hf O O Hf Hf O Hf O O Hf O O O O O O Hf O O Hf Hf Hf O O Hf Hf Hf O Hf O O O O O O O O O Dy V O O V O O Dy O O V Dy V O O O O O Dy O O O O O", "tags": "010000101011000010001100101101100111011101101010101010001111111000110110212121212221211122121222221122121221111222212111122112112111222211111221111111111111111111111111", "positions_angstrom": [[1.927, 1.31, 7.824], [5.551, 7.962, 11.697], [3.949, 4.829, 6.053], [0.362, 1.265, 5.703], [1.901, 1.433, 6.191], [4.692, 8.739, 5.569], [5.476, 5.426, 10.418], [2.369, 4.428, 6.183], [1.363, 1.431, 12.184], [0.579, 6.617, 7.627], [1.457, 6.44, 11.115], [8.611, 4.172, 11.993], [9.398, 4.539, 7.404], [5.057, 4.369, 8.254], [8.849, 8.543, 6.249], [2.846, 0.21, 5.677], [1.252, 9.171, 12.298], [0.757, 1.27, 8.941], [10.086, 7.746, 5.528], [2.122, 8.178, 6.048], [9.66, 0.188, 11.898], [9.412, 5.612, 11.944], [7.41, 8.107, 5.616], [7.438, 3.297, 8.629], [5.452, 2.533, 10.469], [5.612, 6.641, 6.863], [4.678, 7.792, 9.418], [3.513, 8.573, 13.307], [5.364, 5.053, 6.823], [9.677, 2.978, 11.828], [2.137, 5.615, 12.365], [6.166, 9.104, 7.687], [8.04, 3.655, 7.152], [1.517, 4.104, 12.126], [10.377, 5.052, 9.68], [8.506, 8.115, 9.38], [9.86, 1.13, 8.136], [0.729, 0.019, 11.596], [3.69, 5.457, 12.532], [0.877, 2.576, 9.906], [2.357, 2.89, 5.63], [8.167, 9.558, 10.012], [5.744, 7.031, 10.338], [6.804, 4.389, 6.342], [0.758, 2.825, 11.519], [1.598, 4.3, 7.639], [4.723, 0.135, 12.127], [5.981, 8.136, 6.379], [7.121, 0.72, 11.625], [1.528, 5.65, 5.428], [5.642, 0.945, 10.953], [9.491, 1.085, 6.549], [6.17, 3.891, 9.577], [8.904, 10.156, 6.097], [3.611, 9.394, 7.875], [0.962, 7.053, 6.11], [1.617, 6.697, 13.536], [9.795, 7.591, 10.201], [7.246, 7.147, 9.729], [0.958, 0.008, 9.979], [7.345, 4.134, 10.964], [8.249, 10.034, 11.56], [4.916, 9.083, 12.729], [8.875, 8.168, 7.823], [4.966, 9.235, 8.766], [0.256, 5.11, 8.142], [5.934, 9.096, 14.019], [10.389, 6.226, 10.789], [3.306, 9.262, 6.275], [1.931, 8.292, 13.489], [5.315, 0.006, 9.677], [8.444, 2.309, 6.329], [2.566, 6.6, 24.51], [8.949, 2.15, 15.576], [2.562, 1.351, 24.513], [7.628, 9.322, 19.366], [6.063, 9.04, 24.568], [9.19, 2.771, 20.515], [4.311, 1.39, 22.558], [4.171, 5.308, 18.72], [9.564, 5.229, 23.038], [4.314, 2.644, 24.142], [0.815, 7.892, 24.14], [7.882, 1.001, 20.138], [7.812, 7.893, 24.14], [10.241, 8.121, 20.181], [0.897, 6.422, 20.368], [9.772, 0.215, 20.828], [7.813, 1.393, 22.558], [0.814, 2.642, 24.141], [2.5, 2.004, 18.155], [2.564, 9.041, 24.572], [10.194, 5.121, 15.813], [0.815, 4.114, 22.752], [0.81, 1.392, 22.556], [2.564, 3.792, 24.57], [9.562, 6.597, 24.51], [7.811, 6.642, 22.555], [0.538, 1.223, 18.786], [9.622, 2.326, 17.38], [6.062, 6.599, 24.51], [9.564, 3.788, 24.563], [8.171, 7.67, 15.34], [2.566, 10.479, 23.043], [1.021, 9.619, 19.549], [6.063, 1.35, 24.513], [6.064, 5.229, 23.039], [2.426, 0.705, 16.109], [7.752, 6.161, 18.939], [7.936, 4.369, 19.931], [4.262, 0.185, 20.099], [7.813, 9.366, 22.752], [6.064, 10.479, 23.042], [9.564, 9.037, 24.564], [6.064, 3.791, 24.567], [7.165, 2.748, 14.901], [4.312, 6.64, 22.553], [6.035, 4.864, 20.886], [2.592, 5.338, 20.979], [2.844, 0.05, 18.569], [8.284, 1.143, 18.196], [4.313, 4.114, 22.753], [4.313, 7.891, 24.14], [6.216, 8.017, 17.282], [9.533, 5.498, 20.886], [7.814, 2.644, 24.141], [2.886, 6.663, 18.034], [5.789, 2.28, 17.658], [4.314, 9.364, 22.754], [2.336, 0.094, 20.937], [0.502, 2.061, 20.663], [4.158, 4.215, 20.3], [9.565, 10.479, 23.04], [0.818, 9.365, 22.754], [2.564, 5.228, 23.04], [7.813, 4.115, 22.751], [2.188, 7.925, 19.605], [6.803, 2.742, 19.456], [6.12, 0.305, 20.949], [1.165, 5.801, 18.546], [5.349, 2.995, 13.795], [9.564, 1.347, 24.513], [0.813, 6.64, 22.556], [4.893, 8.729, 19.593], [5.662, 4.727, 12.59], [7.297, 7.932, 13.955], [3.19, 8.399, 16.876], [6.669, 6.433, 13.622], [2.014, 9.531, 16.44], [1.424, 8.944, 14.894], [0.713, 9.335, 17.52], [8.179, 5.72, 16.809], [6.788, 3.913, 16.466], [5.552, 0.309, 18.256], [6.122, 9.122, 18.459], [8.219, 7.572, 20.52], [1.278, 4.532, 15.978], [2.061, 3.034, 19.925], [8.133, 8.764, 12.591], [2.465, 5.73, 16.299], [1.083, 3.169, 17.162], [8.911, 4.02, 18.113], [3.709, 2.17, 14.893], [1.967, 3.632, 14.731], [4.298, 2.227, 19.41], [7.849, 4.005, 13.419], [5.945, 1.453, 15.833], [3.955, 2.818, 16.952]]}, "structure_after_r2SCAN": {"cell_angstrom": [10.5, 10.5, 30.0], "elements": "O O O O Si O O Si O O O Si O O Si O O Si O O O O O O O O O O Si O Si O Si O O Si O Si O O O O Si O Si O O Si O O Si Si Si O O Si O O O O O Si Si O Si Si O Si Si Si O O O O O O O O O O Hf Hf Hf Hf Hf O Hf O O Hf Hf O O O O O O O O Hf O O O Hf Hf O Hf O O Hf Hf O Hf O O Hf O O O O O O Hf O O Hf Hf Hf O O Hf Hf Hf O Hf O O O O O O O O O Dy V O O V O O Dy O O V Dy V O O O O O Dy O O O O O", "tags": "010000101011000010001100101101100111011101101010101010001111111000110110212121212221211122121222221122121221111222212111122112112111222211111221111111111111111111111111", "positions_angstrom": [[1.927, 1.31, 7.824], [5.578, 7.988, 11.702], [3.949, 4.829, 6.053], [0.362, 1.265, 5.703], [1.901, 1.433, 6.191], [4.692, 8.739, 5.569], [5.508, 5.444, 10.403], [2.369, 4.428, 6.183], [1.388, 1.47, 12.173], [0.579, 6.617, 7.627], [1.467, 6.49, 11.08], [8.63, 4.215, 11.999], [9.398, 4.539, 7.404], [5.057, 4.369, 8.254], [8.849, 8.543, 6.249], [2.846, 0.21, 5.677], [1.242, 9.216, 12.307], [0.757, 1.27, 8.941], [10.086, 7.746, 5.528], [2.122, 8.178, 6.048], [9.671, 0.258, 11.877], [9.424, 5.659, 11.942], [7.41, 8.107, 5.616], [7.438, 3.297, 8.629], [5.459, 2.547, 10.446], [5.612, 6.641, 6.863], [4.679, 7.802, 9.432], [3.514, 8.616, 13.29], [5.364, 5.053, 6.823], [9.716, 3.038, 11.865], [2.164, 5.666, 12.315], [6.166, 9.104, 7.687], [8.04, 3.655, 7.152], [1.572, 4.147, 12.063], [10.38, 5.075, 9.682], [8.517, 8.148, 9.379], [9.86, 1.13, 8.136], [0.742, 0.062, 11.591], [3.719, 5.553, 12.488], [0.858, 2.586, 9.895], [2.357, 2.89, 5.63], [8.186, 9.599, 9.995], [5.761, 7.052, 10.338], [6.804, 4.389, 6.342], [0.783, 2.864, 11.504], [1.598, 4.3, 7.639], [4.737, 0.162, 12.12], [5.981, 8.136, 6.379], [7.128, 0.755, 11.609], [1.528, 5.65, 5.428], [5.648, 0.968, 10.937], [9.491, 1.085, 6.549], [6.173, 3.894, 9.569], [8.904, 10.156, 6.097], [3.611, 9.394, 7.875], [0.962, 7.053, 6.11], [1.626, 6.725, 13.505], [9.804, 7.628, 10.2], [7.258, 7.181, 9.732], [0.976, 0.018, 9.979], [7.366, 4.147, 10.973], [8.268, 10.085, 11.536], [4.922, 9.112, 12.717], [8.875, 8.168, 7.823], [4.966, 9.235, 8.766], [0.256, 5.11, 8.142], [5.932, 9.129, 14.016], [10.396, 6.261, 10.776], [3.306, 9.262, 6.275], [1.935, 8.32, 13.471], [5.32, 0.008, 9.675], [8.444, 2.309, 6.329], [2.472, 6.736, 24.446], [8.902, 2.133, 15.512], [2.468, 1.487, 24.449], [7.538, 9.445, 19.332], [5.97, 9.176, 24.505], [9.118, 2.876, 20.461], [4.217, 1.526, 22.495], [4.086, 5.368, 18.664], [9.471, 5.365, 22.975], [4.22, 2.78, 24.079], [0.722, 8.028, 24.077], [7.789, 1.093, 20.082], [7.719, 8.029, 24.077], [10.129, 8.216, 20.091], [0.807, 6.53, 20.306], [9.685, 0.324, 20.764], [7.72, 1.529, 22.494], [0.721, 2.778, 24.078], [2.436, 2.099, 18.093], [2.471, 9.177, 24.509], [10.168, 5.135, 15.688], [0.722, 4.25, 22.689], [0.716, 1.528, 22.493], [2.471, 3.928, 24.507], [9.469, 6.733, 24.447], [7.718, 6.779, 22.492], [0.464, 1.298, 18.704], [9.567, 2.36, 17.307], [5.969, 6.736, 24.447], [9.471, 3.924, 24.5], [8.174, 7.754, 15.331], [2.473, 10.615, 22.98], [0.934, 9.695, 19.492], [5.97, 1.487, 24.449], [5.97, 5.365, 22.976], [2.405, 0.744, 16.044], [7.72, 6.227, 18.805], [7.88, 4.453, 19.828], [4.171, 0.281, 20.043], [7.72, 9.502, 22.689], [5.97, 10.616, 22.979], [9.471, 9.173, 24.5], [5.971, 3.927, 24.504], [7.132, 2.75, 14.83], [4.218, 6.777, 22.49], [5.965, 4.999, 20.817], [2.506, 5.435, 20.916], [2.773, 0.139, 18.508], [8.181, 1.256, 18.14], [4.22, 4.25, 22.69], [4.22, 8.027, 24.077], [6.151, 8.139, 17.236], [9.431, 5.619, 20.819], [7.721, 2.78, 24.078], [2.802, 6.721, 17.984], [5.724, 2.379, 17.592], [4.22, 9.5, 22.69], [2.23, 0.21, 20.872], [0.422, 2.146, 20.585], [4.085, 4.312, 20.265], [9.472, 10.615, 22.977], [0.724, 9.501, 22.69], [2.471, 5.365, 22.977], [7.72, 4.252, 22.688], [2.106, 8.011, 19.571], [6.716, 2.849, 19.4], [6.02, 0.435, 20.892], [1.073, 5.895, 18.494], [5.348, 3.011, 13.701], [9.471, 1.483, 24.45], [0.719, 6.776, 22.492], [4.82, 8.837, 19.542], [5.689, 4.792, 12.576], [7.311, 7.99, 13.937], [3.17, 8.467, 16.881], [6.689, 6.478, 13.636], [1.989, 9.59, 16.42], [1.432, 8.954, 14.889], [0.66, 9.386, 17.472], [8.19, 5.744, 16.68], [6.768, 3.95, 16.373], [5.469, 0.424, 18.2], [6.041, 9.245, 18.4], [8.105, 7.633, 20.411], [1.259, 4.57, 15.874], [1.968, 3.13, 19.85], [8.147, 8.831, 12.583], [2.422, 5.777, 16.253], [1.029, 3.235, 17.073], [8.868, 4.061, 18.031], [3.711, 2.185, 14.824], [1.982, 3.66, 14.659], [4.217, 2.329, 19.354], [7.864, 4.061, 13.43], [5.854, 1.515, 15.78], [3.892, 2.886, 16.875]]}, "notes_on_the_results": {"known_limit": "Where our DFT code holds a lanthanide's 4f shell in the core, it uses pslibrary's PAW files with an added f projector. That projector was set by agreement with VASP, so a repeat in VASP isn't wholly independent. "}, "run_times": ["melt and quench of 2 cells with the learned potential PET-MAD, 64 runs (168 atoms): 2,543 to 5,725 s each on 4 vCPUs (AMD EPYC, Intel Xeon).", "r²SCAN relaxation in our DFT code, 128 runs (168 atoms): 115 to 1,198 s each on 16 vCPUs (AMD EPYC, Intel Xeon).", "HSE06 single point in our DFT code, 4 runs (168 atoms): 693 to 1,513 s each on 16 vCPUs (AMD EPYC, Intel Xeon)."]}